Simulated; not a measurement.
{"title": "HCl breaking the C–C back bond of (*C)₂(*CH)CH, on diamond(100)-(2×1), with one H on each dimer atom", "sort": "cleavage of a back bond", "process": "chemical etching, by neutral molecules or atoms in a vacuum, with no ions, light or solvent", "equation": "(*C)₂(*CH)CH + HCl(g) → (*C)(*CH)CHCl + *CH", "notation": "A star marks an atom that is bound to the rest of the solid, a dot a dangling bond, and (g) one molecule or atom in the gas.", "surface": "diamond(100)-(2×1), with one H on each dimer atom.", "molecules": ["HCl, hydrogen chloride"], "series": [{"series": "A molecule breaks one of a surface atom's bonds (the proton's relay: none; the surface: diamond(100)-(2×1), with one H on each dimer atom; the site: 1; the bond: to *C (a back bond); the atom's end groups: H; the atom's bonds to the solid: 3)", "what_changes": "the etchant", "here": "HCl"}, {"series": "A molecule breaks one of a surface atom's bonds (the etchant: HCl; the proton's relay: none; the surface: diamond(100)-(2×1), with one H on each dimer atom; the site: 1; the atom's end groups: H; the atom's bonds to the solid: 3; the kind of bond: one to the solid)", "what_changes": "the bond", "here": "to *C (a back bond)"}, {"series": "A molecule breaks one of a surface atom's bonds (the etchant: HCl; the proton's relay: none; the atom's end groups: H; the atom's bonds to the solid: 3; the kind of bond: one to the solid)", "what_changes": "the surface and its site, and where an atom has unlike bonds the one that breaks", "here": "diamond(100)-(2×1), with one H on each dimer atom; site 1; (*C)₂(*CH)CH; bond to *C (a back bond)"}], "method": {"slab": "The slab was cut from the bulk crystal, with 8 atomic layers and a back of H-ended dimers. The lowest 3 layers and their H are held. For this record DFT relaxed all but the 64 held atoms of the slab's 160 (C₁₂₈H₃₂), in a periodic cell of 10.06 by 10.06 Å at 90° (1.01 nm²) that is 25 Å high. The cell's sides and the held atoms' places were set beforehand, with our DFT code, another plane-wave PAW code.", "dft": "Plane-wave PAW DFT in VASP 6.6.1, with a cutoff of 500 eV, a 2×2 mesh of k-points shifted from Γ by 0.5 and 0.5 of a step, Gaussian smearing of 0.01 eV and a dipole correction. Each gas is one molecule in a box, at the same cutoff. The PAW datasets are VASP's C_GW_new, Cl_h and H_GW, whose projectors are applied in real space on slabs. Structures were converged on r²SCAN+rVV10's own forces, to 0.03 eV/Å unless a doubt says otherwise, by our optimiser, in which a learned potential only chooses the next point. Each energy is then a single point from a fresh start, with its total moment held at a whole number. Where a closed shell on a slab had orbitals that polarise easily, or a narrow gap, a start with opposed moments was tried too, and a triplet if that won, if the gap was narrow or, in r²SCAN+rVV10, if one atom had filled and empty levels close together. A molecule with a small gap was tried at other total moments. Other methods began from r²SCAN+rVV10's moments, and on a slab kept an open shell's total. The lowest state is given, and that search can miss a lower one. The values in HSE06-D3(BJ), rev-vdW-DF2 and RPBE are such single points on r²SCAN+rVV10's structures, and not those methods' own minima or saddles. RPBE has no dispersion term, so can put a state that dispersion binds, as it does a large adsorbed molecule, far too high. The values on a finer k-mesh are single points on the same structures. Short launches in RPBE start each run, seed its spins, and print the charges of r²SCAN+rVV10's orbitals, which they then hold still. Their energies and forces, of which VASP can warn, aren't used. HSE06's exact exchange is on VASP's coarser grid (PRECFOCK = Fast), which by an estimate puts about 1% of such cases off by 0.02 to 0.05 eV, or over 10% of a small value.", "search": "Paths were searched with the potential PET-MAD (PET-MAD-S 1.6, learned from r²SCAN without spin), with D3(BJ) added. From 2 choices of reacting atoms it relaxed 80 poses with the bonds half made, tried to climb from 2 of them to saddles, and drove the bonds from 26 other starts, and found 0 paths. One of the lowest paths was then tried in DFT. Each saddle has a negative curvature in DFT, and was followed down on both sides. A lower path, or another reaction altogether, may exist. Any barrier between the gas and the path's start wasn't searched for in DFT. Beside those counts, a second search from 22 new starts, with another learned potential, offered DFT one further path. The path that is given came from it. The lowest product was also sought by a second search, from new starts.", "clusters": "A value “on a cluster” is the slab's in HSE06-D3(BJ), plus the named method's less HSE06-D3(BJ)'s on C9H17Cl, which is cut from each structure around the reacting atoms, with H on its 12 cut bonds. A gas is its own cluster. Those runs are PySCF's, all-electron and scalar-relativistic (X2C), with density fitting and no counterpoise correction. The functionals are in x2c-TZVPPall with added diffuse functions, and the VV10 and rVV10 terms are evaluated on densities that were converged without them. CCSD(T) is on restricted Hartree–Fock orbitals in x2c-TZVPPall, with a frozen core, and without the empty natural orbitals that MP2 and HSE06 hardly fill. MP2 adds those orbitals and the step to x2c-QZVPPall with diffuse functions, without extrapolating. Whatever the cluster leaves out, such as most of a molecule's binding by dispersion, stays the hybrid's. As a test of the cut, the change from r²SCAN+rVV10 to HSE06-D3(BJ) in the barrier differs by 0.03 eV between cluster and slab, or 1% of that value. In six steps of deposition, ωB97M-V's values on a cluster lay a mean 0.07 eV (6%) from its values on the whole slab in our DFT code, mostly binding more, and 0.19 eV (25%) for one adsorption.", "zero_point_terms": "They are harmonic, from the vibrations of 12 atoms at and around the reacting bonds, with all the others held. DFT's are from central differences of 0.03 Å, which soften the turning of an X–H, so that a free H₂'s or HF's reads up to about 200i cm⁻¹. "}, "known_errors": ["Where 17 saddles from the same search were set against experiments, mostly for small molecules on silicon and metals, r²SCAN+rVV10's energy from the gas was off by 0.38 eV on average (70% of their mean size), and too low in 16. Against seven measured activation energies of eliminations from silanes, halodisilanes and germanes in the gas, r²SCAN+rVV10 with zero-point terms was off by 0.18 eV on average (8%), and missed our mark on the changes between like reactions (0.28 eV off, or about 100% of their mean size). On those molecules ωB97M-V (7%) and CCSD(T) (5%) met our marks. The highest step of one atom's removal didn't predict the measured activation energies of eight whole etches of Si and SiO₂, and missed our mark. Three of those, all by halogens or their atoms, had a stage for which no path to a stable product was found, and the other five were off by 0.8 eV on average (about 80%). These checks, and any counts of repeated searches, are from calculations in our DFT code, another code. The quickest 26 of 28 steps that were searched afresh in both codes had the same sort of outcome, though in one a search found only a part of the path. Their r²SCAN+rVV10 barriers and other energies differed by a mean 0.018 eV (under 2%), and by at most 0.05 eV but for two reaction energies (0.13 and 0.28 eV), whose searches probably found different products. The other 2 weren't compared.", "In a random 44 steps with a whole barrier, a harder search from another seed moved that by a mean 0.04 eV (3%), and lowered no highest saddle by over 0.05 eV, but in two it found only a barrier 0.3 or 0.5 eV (5 or 48%) higher. Of eight with a partial or stray path, it lowered one by 1.05 eV (75% of those barriers' mean). Of 11 with no barrier, it gave a saddle in one. ", "Energies are electronic ones, extrapolated to no smearing, with no zero-point, thermal or entropy terms and no spin–orbit coupling. They hold for this slab and coverage, and the slab's size wasn't varied for this case."], "reacting_bonds": {"mechanism_searched": "The reacting C atom gains Cl, and the C atom from which it parts gains H.", "site_and_mechanism": "directly", "bonds_to_form": ["C113–Cl161", "C102–H162"], "bonds_to_break": ["Cl161–H162", "C113–C102"]}, "outcome": "One saddle was found on the path.", "values": [{"quantity": "barrier", "definition": "The energy of the saddle less that of the path's start.", "eV": {"r²SCAN+rVV10": 3.89, "CCSD(T) on a cluster": 4.28, "HSE06-D3(BJ)": 4.09, "rev-vdW-DF2": 3.8, "RPBE": 4.2, "ωB97M-V on a cluster": 4.26, "r²SCAN+rVV10 on a finer k-mesh": 3.89}, "agreement": "The slab's 3 methods with dispersion span 0.29 eV, or 7% of r²SCAN+rVV10's value.", "zero_point_term_to_add_eV": {"r²SCAN+rVV10": 0.13}}, {"quantity": "saddle's energy from the gas", "definition": "The energy of the saddle less that of the reactants apart. It's negative where the saddle lies below the gas's level.", "eV": {"r²SCAN+rVV10": 3.75, "CCSD(T) on a cluster": 4.14, "HSE06-D3(BJ)": 3.93, "rev-vdW-DF2": 3.67, "RPBE": 4.27, "ωB97M-V on a cluster": 4.13, "r²SCAN+rVV10 on a finer k-mesh": 3.75}, "agreement": "The slab's 3 methods with dispersion agree on the sign, and span 0.26 eV, or 7% of r²SCAN+rVV10's value. RPBE, without dispersion, has the same sign as r²SCAN+rVV10.", "zero_point_term_to_add_eV": {"r²SCAN+rVV10": 0.14}}, {"quantity": "reverse barrier", "definition": "The energy of the saddle less that of the path's end.", "eV": {"r²SCAN+rVV10": 0.37, "CCSD(T) on a cluster": 0.71, "HSE06-D3(BJ)": 0.55, "rev-vdW-DF2": 0.32, "RPBE": 0.24, "ωB97M-V on a cluster": 0.69, "r²SCAN+rVV10 on a finer k-mesh": 0.37}, "agreement": "The slab's 3 methods with dispersion span 0.23 eV, or 62% of r²SCAN+rVV10's value.", "zero_point_term_to_add_eV": {"r²SCAN+rVV10": -0.09}}, {"quantity": "largest rise", "definition": "Each method's own largest rise from one state to a later one, between the reactants and the products, among the states that it calculated. In r²SCAN+rVV10 it's from the path's start to the saddle.", "eV": {"r²SCAN+rVV10": 3.89, "CCSD(T) on a cluster": 4.28, "HSE06-D3(BJ)": 4.09, "rev-vdW-DF2": 3.8, "RPBE": 4.27, "ωB97M-V on a cluster": 4.26, "r²SCAN+rVV10 on a finer k-mesh": 3.89}, "agreement": "The slab's 3 methods with dispersion span 0.29 eV, or 7% of r²SCAN+rVV10's value.", "zero_point_term_to_add_eV": {"r²SCAN+rVV10": 0.13}}, {"quantity": "adsorption energy", "definition": "The energy of the path's start less that of the reactants apart. It's negative where the gas binds, before it reacts. Only places near the reacting sites were searched.", "eV": {"r²SCAN+rVV10": -0.15, "CCSD(T) on a cluster": -0.14, "HSE06-D3(BJ)": -0.15, "rev-vdW-DF2": -0.13, "RPBE": 0.07, "ωB97M-V on a cluster": -0.13, "r²SCAN+rVV10 on a finer k-mesh": -0.15}, "agreement": "The slab's 3 methods with dispersion agree on the sign, and span 0.02 eV, or 13% of r²SCAN+rVV10's value. RPBE, without dispersion, has the opposite sign to r²SCAN+rVV10.", "zero_point_term_to_add_eV": {"r²SCAN+rVV10": 0.01}}, {"quantity": "reaction energy", "definition": "The energy of the path's end less that of the reactants apart. It's negative where the step releases energy. The product is the minimum in which this path ends, and may not be the lowest.", "eV": {"r²SCAN+rVV10": 3.37, "CCSD(T) on a cluster": 3.44, "HSE06-D3(BJ)": 3.39, "rev-vdW-DF2": 3.35, "RPBE": 4.03, "ωB97M-V on a cluster": 3.44, "r²SCAN+rVV10 on a finer k-mesh": 3.37}, "agreement": "The slab's 3 methods with dispersion agree on the sign, and span 0.04 eV, or 1% of r²SCAN+rVV10's value. RPBE, without dispersion, has the same sign as r²SCAN+rVV10.", "zero_point_term_to_add_eV": {"r²SCAN+rVV10": 0.23}}, {"quantity": "reaction energy to the lowest product found", "definition": "The same equation's energy, to the lowest product of a separate search over sites and conformers, which a learned potential proposed and DFT relaxed. No path to that product was calculated. This case's series take this value. Its route or site: directly. In it C102 is bonded to H162, C86, C85 and C117; C113 is bonded to H145, C116, C98 and Cl161; Cl161 is bonded to C113; H162 is bonded to C102.", "eV": {"r²SCAN+rVV10": 3.3, "HSE06-D3(BJ)": 3.36, "rev-vdW-DF2": 3.27, "RPBE": 3.85, "r²SCAN+rVV10 on a finer k-mesh": 3.3}, "agreement": "The slab's 3 methods with dispersion agree on the sign, and span 0.09 eV, or 3% of r²SCAN+rVV10's value. RPBE, without dispersion, has the same sign as r²SCAN+rVV10."}], "rate_constants": {"about": "log₁₀ of rates in s⁻¹ over one saddle at one site, by harmonic transition-state theory. Each takes its method's energies, and r²SCAN+rVV10's quantum vibrations of the atoms that the zero-point terms cover, with those under 50 cm⁻¹ raised to that. The spread is that of the methods with dispersion. It isn't the whole error, since tunnelling, other paths, anharmonic motion and the other atoms' entropy are left out. None is given where a barrier is too low for the theory, or from a molecule that the method binds by under 3kT. They haven't been checked against measurements, and aren't rates of growth or etching.", "tables": [{"of": "From the gas over the saddle. It's for a free site and an ideal gas at 1 Torr, and holds while adsorbed molecules mostly desorb again. None is given where they would mostly fill the site.", "rates": [{"celsius": 25, "log10_per_second": {"r²SCAN+rVV10": -63.1, "CCSD(T) on a cluster": -69.8, "HSE06-D3(BJ)": -66.2, "rev-vdW-DF2": -61.8, "RPBE": -71.9, "ωB97M-V on a cluster": -69.5}, "spread_in_decades": 8.0}, {"celsius": 250, "log10_per_second": {"r²SCAN+rVV10": -34.9, "CCSD(T) on a cluster": -38.7, "HSE06-D3(BJ)": -36.7, "rev-vdW-DF2": -34.2, "RPBE": -39.9, "ωB97M-V on a cluster": -38.6}, "spread_in_decades": 4.5}, {"celsius": 600, "log10_per_second": {"r²SCAN+rVV10": -19.9, "CCSD(T) on a cluster": -22.2, "HSE06-D3(BJ)": -21.0, "rev-vdW-DF2": -19.5, "RPBE": -22.9, "ωB97M-V on a cluster": -22.1}, "spread_in_decades": 2.7}]}, {"of": "From the path's start over the saddle. The molecule can desorb instead, so this doesn't rank gases by how readily they react.", "rates": [{"celsius": 25, "log10_per_second": {"r²SCAN+rVV10": -57.0, "CCSD(T) on a cluster": -63.5, "HSE06-D3(BJ)": -60.3, "rev-vdW-DF2": -55.4, "RPBE": null, "ωB97M-V on a cluster": -63.1}, "spread_in_decades": 8.1}, {"celsius": 250, "log10_per_second": {"r²SCAN+rVV10": -28.1, "CCSD(T) on a cluster": null, "HSE06-D3(BJ)": -29.9, "rev-vdW-DF2": null, "RPBE": null, "ωB97M-V on a cluster": null}}]}, {"of": "Backwards from the path's end over the saddle.", "rates": [{"celsius": 25, "log10_per_second": {"r²SCAN+rVV10": 8.2, "CCSD(T) on a cluster": 2.5, "HSE06-D3(BJ)": 5.2, "rev-vdW-DF2": 9.0, "RPBE": 10.4, "ωB97M-V on a cluster": 2.8}, "spread_in_decades": 6.5}, {"celsius": 250, "log10_per_second": {"r²SCAN+rVV10": 10.4, "CCSD(T) on a cluster": 7.1, "HSE06-D3(BJ)": 8.7, "rev-vdW-DF2": 10.9, "RPBE": 11.6, "ωB97M-V on a cluster": 7.3}, "spread_in_decades": 3.8}, {"celsius": 600, "log10_per_second": {"r²SCAN+rVV10": 11.6, "CCSD(T) on a cluster": 9.6, "HSE06-D3(BJ)": 10.5, "rev-vdW-DF2": 11.9, "RPBE": 12.3, "ωB97M-V on a cluster": 9.7}, "spread_in_decades": 2.3}]}]}, "states": {"about": "All of these are r²SCAN+rVV10's, unless a key names another method. An atom's number is its place in the cell, and a bonded neighbour is any atom within about 1.3 times the sum of the covalent radii, which at a saddle can be a mere contact. Energies count from the surface before the step, with any arriving gas far away. An imaginary wavenumber is from DFT's curvature along a direction that the optimiser's model gave, so its size is roughly a lower limit. Stiff vibrations are the harmonic ones above 1300 cm⁻¹, of the atoms around the reacting bonds alone. A slab's gap and edges are those of the whole thin slab at its k-points, surface states and underside included, so they aren't the material's own. Those points omit Γ, so they can overstate even the slab's gap, and serve only to compare states. Where a molecule has no bound empty level, its LUMO is a state of its box. The dipole is the whole cell's, and is positive where its positive end is on top. Bader's charges are from VASP's smooth valence density, in basins that critic2 found, and in tests lay up to 0.23 e from those of our DFT code (about 6% of Si's, and 10% of H's). ", "in_order": [{"state": "the surface before the step", "is": "a minimum", "lengths_Å": {"C113–C102": 1.54}, "stiff_vibrations_per_cm": [1309, 3018, 3024, 3031], "bonded_neighbours_Å": {"C102": "C85 1.53, C117 1.54, C113 1.54, C86 1.56", "C113": "H145 1.10, C98 1.54, C102 1.54, C116 1.62"}, "bader_charges_e": {"C102": 0.0, "C113": 0.03}, "gap_eV": {"r²SCAN+rVV10": 4.36, "HSE06-D3(BJ)": 4.62}, "band_edges_from_the_vacuum_eV": {"r²SCAN+rVV10": {"highest_filled": -4.66, "lowest_empty": -0.3}, "HSE06-D3(BJ)": {"highest_filled": -5.11, "lowest_empty": -0.49}}, "dipole_e_Å": 0.0}, {"state": "the arriving gas", "is": "a molecule of HCl", "lengths_Å": {"Cl161–H162": 1.28}, "stiff_vibrations_per_cm": [2979], "bonded_neighbours_Å": {"Cl161": "H162 1.28", "H162": "Cl161 1.28"}, "bader_charges_e": {"Cl161": -0.3, "H162": 0.3}, "homo_lumo_gap_eV": {"r²SCAN+rVV10": 7.79, "HSE06-D3(BJ)": 8.3}}, {"state": "the path's start", "is": "a minimum", "energy_eV": -0.15, "lengths_Å": {"C113–Cl161": 4.34, "C102–H162": 3.44, "Cl161–H162": 1.28, "C113–C102": 1.54}, "stiff_vibrations_per_cm": [2897, 2986, 3016, 3027], "bonded_neighbours_Å": {"C102": "C85 1.53, C113 1.54, C117 1.54, C86 1.56", "C113": "H145 1.10, C102 1.54, C98 1.54, C116 1.62", "Cl161": "H162 1.28", "H162": "Cl161 1.28"}, "bader_charges_e": {"C102": 0.0, "C113": 0.02, "Cl161": -0.31, "H162": 0.3, "sum over the atoms from the gas": -0.02}, "gap_eV": {"r²SCAN+rVV10": 4.14, "HSE06-D3(BJ)": 4.66}, "dipole_e_Å": -0.19}, {"state": "the saddle", "is": "a saddle", "energy_eV": 3.75, "lengths_Å": {"C113–Cl161": 2.34, "C102–H162": 1.09, "Cl161–H162": 2.35, "C113–C102": 2.43}, "angles_deg": {"H162–Cl161–C113": 38, "C102–C113–Cl161": 85, "Cl161–H162–C102": 136, "C113–C102–H162": 26}, "imaginary_wavenumber_per_cm": 262, "stiff_vibrations_per_cm": [1302, 1359, 1384, 2810, 3046, 3121, 3241], "bonded_neighbours_Å": {"C102": "H162 1.09, C117 1.50, C86 1.52, C85 1.52", "C113": "H145 1.07, C116 1.53, C98 1.60", "Cl161": "none", "H162": "C102 1.09"}, "bader_charges_e": {"C102": -0.04, "C113": 0.02, "Cl161": -0.5, "H162": 0.06, "sum over the atoms from the gas": -0.44}, "gap_eV": {"r²SCAN+rVV10": 2.17, "HSE06-D3(BJ)": 3.0}, "dipole_e_Å": -0.58}, {"state": "the path's end", "is": "a minimum", "energy_eV": 3.37, "lengths_Å": {"C113–Cl161": 1.84, "C102–H162": 1.05, "Cl161–H162": 2.2, "C113–C102": 2.59}, "stiff_vibrations_per_cm": [1337, 1354, 1388, 1478, 3028, 3117, 3184, 3499], "bonded_neighbours_Å": {"C102": "H162 1.05, C86 1.51, C117 1.51, C85 1.52", "C113": "H145 1.08, C116 1.55, C98 1.70, Cl161 1.84", "Cl161": "C113 1.84", "H162": "C102 1.05"}, "bader_charges_e": {"C102": 0.07, "C113": 0.07, "Cl161": -0.3, "H162": -0.05, "sum over the atoms from the gas": -0.36}, "gap_eV": {"r²SCAN+rVV10": 4.15, "HSE06-D3(BJ)": 4.6}, "dipole_e_Å": -0.2}]}, "structures": {"about": "Positions in Å of the reacting groups and the atoms that hold them, with the vacuum along +z. The minima and saddles are r²SCAN+rVV10's. The slab is periodic in its plane, so two bonded atoms may be printed a cell apart.", "the path's start": "C85 8.80 7.59 11.31; C86 8.80 10.07 11.49; C98 6.29 8.74 12.31; C102 8.80 8.74 12.31; C113 7.55 8.37 13.12; C116 7.55 6.75 13.10; C117 10.06 8.37 13.12; H145 7.53 8.79 14.13; Cl161 9.04 10.30 16.71; H162 8.70 9.74 15.61", "the saddle": "C85 8.78 7.62 11.35; C86 8.85 10.11 11.46; C98 6.22 8.69 12.41; C102 8.95 8.82 12.26; C113 7.07 8.03 13.59; C116 7.50 6.62 13.17; C117 10.13 8.41 13.09; H145 6.49 7.97 14.49; Cl161 8.14 9.12 15.36; H162 8.17 8.92 13.02", "the path's end": "C85 8.78 7.62 11.34; C86 8.87 10.11 11.44; C98 6.21 8.67 12.46; C102 8.93 8.84 12.25; C113 7.03 7.92 13.76; C116 7.50 6.57 13.19; C117 10.12 8.42 13.08; H145 6.24 7.62 14.43; Cl161 7.90 8.84 15.09; H162 8.12 8.98 12.90"}, "run_times": ["search for the step's paths with the learned potential PET-MAD and D3(BJ) (162 atoms): 2,922 s on 16 vCPUs (Intel Xeon).", "starts for a second search with the learned potential PET-MAD and D3(BJ) (162 atoms): 570 s on 8 vCPUs (AMD EPYC).", "searches for saddles and their ends with a learned potential, and not DFT (162 atoms): 35 s on one shared H100.", "single points on a second search's paths with the learned potential PET-MAD and D3(BJ) (162 atoms): 22 s on 4 vCPUs (Intel Xeon).", "search for the lowest product with the learned potential PET-MAD and D3(BJ) (162 atoms): 458 s on 16 vCPUs (AMD EPYC).", "first guesses at the step's saddles with the learned potential PET-MAD and D3(BJ) (162 atoms): 414 s on 16 vCPUs (Intel Xeon).", "relaxations with a learned potential, and not DFT (162 atoms): 26 s on one shared H100.", "checks of the proposed structures with the learned potential PET-MAD and D3(BJ) (162 atoms): 21 s on 8 vCPUs (AMD EPYC).", "single points of a molecule or a capped cluster in HSE06-D3(BJ), ωB97M-V, r²SCAN+rVV10, in a triple-zeta basis, in PySCF, 5 runs (2 to 27 atoms): 6 to 266 s each on 8 vCPUs (AMD EPYC, Intel Xeon).", "CCSD(T) of a molecule or a capped cluster in a triple-zeta basis, with MP2 in a quadruple-zeta one, in PySCF, 4 runs (25 to 27 atoms): 712 to 1,443 s each on 16 vCPUs (AMD EPYC, Intel Xeon).", "CCSD(T) of a molecule or a capped cluster in a triple-zeta basis, with MP2 in a quadruple-zeta one, in PySCF (2 atoms): 8 s on 8 vCPUs (AMD EPYC)."]}